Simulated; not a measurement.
{"formula": "Ni2Fe3Sn(PO4)6", "space_group": "R3", "property": "electric field gradients and quadrupole couplings", "method": {"name": "r²SCAN+U (U = 2.4 eV on Ni and 2.5 eV on Fe)", "program": "our DFT code", "known_error": "In our tests on 74 crystals, none a known magnet or with a U, 83 quadrupole couplings lay typically 10% from the measured ones, but small ones can be far off, and in four salts with nearly degenerate d orbitals Fe's Mössbauer splittings were mostly 1.6 to 3 times too large."}, "notes": ["The gradients are for atoms at rest. Vzz is the tensor's principal value of largest size. A coupling is the size of eQVzz/h, for the isotope's tabulated quadrupole moment Q (Stone, IAEA, INDC(NDS)-0833, 2021). A site's number counts its element's sites in the structure's order.", "Spin–orbit coupling is left out, which can move the gradients at and beside Sn. In our tests it moved some heavy elements' by next to nothing, and Bi's in Bi₂Se₃ by over half.", "The gradients are those of the magnetic state, whose order, uneven filling of the orbitals or slight distortion can give a site a gradient or an asymmetry that the structure's symmetry forbids. Where it makes a site's atoms differ, the largest is given. An NQR line leaves out the hyperfine field of that order, which would split it.", "The remaining notes are on the crystal's structure and ground state.", "r²SCAN+U can choose the wrong magnetic order, or give one to a crystal that really has none."], "caution": "Some of these results are doubtful; see the notes after them.", "values": {"sites": {"Ni1": {"Vzz_1e21_V_per_m2": 0.28, "asymmetry": 0.0, "isotope": "61Ni", "quadrupole_coupling_size_MHz": 1.1, "highest_NQR_line_MHz": 0.55}, "Ni2": {"Vzz_1e21_V_per_m2": 0.16, "asymmetry": 0.0, "isotope": "61Ni", "quadrupole_coupling_size_MHz": 0.636, "highest_NQR_line_MHz": 0.318}, "Fe1": {"Vzz_1e21_V_per_m2": 1.63, "asymmetry": 0.0}, "Fe2": {"Vzz_1e21_V_per_m2": 1.16, "asymmetry": 0.0}, "Fe3": {"Vzz_1e21_V_per_m2": 0.56, "asymmetry": 0.0}, "Sn": {"Vzz_1e21_V_per_m2": 0.81, "asymmetry": 0.0}, "P1": {"Vzz_1e21_V_per_m2": 1.81, "asymmetry": 0.61}, "P2": {"Vzz_1e21_V_per_m2": 1.45, "asymmetry": 0.77}, "O1": {"Vzz_1e21_V_per_m2": 12.4, "asymmetry": 0.19, "Vzz_axis": "at 15° to its shortest bond (to P)", "isotope": "17O", "quadrupole_coupling_size_MHz": 7.67, "highest_NQR_line_MHz": 2.29}, "O2": {"Vzz_1e21_V_per_m2": 9.06, "asymmetry": 0.72, "Vzz_axis": "towards a neighbouring P", "isotope": "17O", "quadrupole_coupling_size_MHz": 5.61, "highest_NQR_line_MHz": 1.55}, "O3": {"Vzz_1e21_V_per_m2": 9.95, "asymmetry": 0.27, "Vzz_axis": "at 13° to its shortest bond (to P)", "isotope": "17O", "quadrupole_coupling_size_MHz": 6.16, "highest_NQR_line_MHz": 1.82}, "O4": {"Vzz_1e21_V_per_m2": -10.1, "asymmetry": 1.0, "isotope": "17O", "quadrupole_coupling_size_MHz": 6.23, "highest_NQR_line_MHz": 1.65}, "O5": {"Vzz_1e21_V_per_m2": 9.89, "asymmetry": 0.31, "Vzz_axis": "at 13° to its shortest bond (to P)", "isotope": "17O", "quadrupole_coupling_size_MHz": 6.12, "highest_NQR_line_MHz": 1.8}, "O6": {"Vzz_1e21_V_per_m2": 10.3, "asymmetry": 0.08, "Vzz_axis": "towards a neighbouring P", "isotope": "17O", "quadrupole_coupling_size_MHz": 6.37, "highest_NQR_line_MHz": 1.91}, "O7": {"Vzz_1e21_V_per_m2": 9.27, "asymmetry": 0.68, "Vzz_axis": "towards a neighbouring P", "isotope": "17O", "quadrupole_coupling_size_MHz": 5.74, "highest_NQR_line_MHz": 1.6}, "O8": {"Vzz_1e21_V_per_m2": -9.42, "asymmetry": 0.89, "Vzz_axis": "at right angles to c", "isotope": "17O", "quadrupole_coupling_size_MHz": 5.83, "highest_NQR_line_MHz": 1.57}}}, "structure": {"cell": {"a": 8.578, "c": 20.529}, "sites": [["Ni", "3a", 0, 0, 0], ["Ni", "3a", 0, 0, 0.4958], ["Fe", "3a", 0, 0, 0.1415], ["Fe", "3a", 0, 0, 0.3516], ["Fe", "3a", 0, 0, 0.6403], ["Sn", "3a", 0, 0, 0.8541], ["P", "9b", 0.0044, 0.2975, 0.2465], ["P", "9b", 0.0345, 0.6674, 0.4123], ["O", "9b", 0.0057, 0.7993, 0.8083], ["O", "9b", 0.0111, 0.8333, 0.4211], ["O", "9b", 0.0152, 0.2042, 0.3073], ["O", "9b", 0.0171, 0.1836, 0.9231], ["O", "9b", 0.1384, 0.4657, 0.8516], ["O", "9b", 0.1422, 0.675, 0.3527], ["O", "9b", 0.168, 0.6813, 0.7377], ["O", "9b", 0.1676, 0.4883, 0.2372]], "relaxed_in": "r²SCAN+U (U = 2.4 eV on Ni and 2.5 eV on Fe)", "starting_structure": "a calculated one from the Materials Project"}, "ground_state": {"method": "r²SCAN+U", "program": "our DFT code", "energy_above_hull_meV_per_atom": 46, "magnetic_order": "ferromagnetic", "kind_of_order_is_decided_in_this_method": false}, "notes_on_the_results": {"notes": ["By Löwdin's projections, O1's p orbital along the axis of Vzz holds 1.52 electrons, and the two across it 1.82 each on average; O4's p orbital along the axis of Vzz holds 1.86 electrons, and the two across it 1.64 each on average; O6's p orbital along the axis of Vzz holds 1.57 electrons, and the two across it 1.79 each on average. These counts move charge from anions to cations, so they compare only between sites with like neighbours, and to about 0.03 electron. In our tests such counts followed large changes of a gradient, but not always those of about 10%.", "The gradient at Ni1 and Ni2 is less sure than the known error says. In our repeats of gradients over 0.3 × 10²¹ V/m² that passed our other checks, our DFT code's and VASP's sizes differed by over a quarter at 17 of 48 sites of Ni and 12 of 44 of Ir, against 4% of all others.", "At Ni1, Ni2, Fe1, Fe2, Fe3, Sn, P1 and P2, a coarser mesh of k-points may change the gradient by up to a quarter, or by 0.04 × 10²¹ V/m² where it is small.", "Where the asymmetry is near 1, Vzz's sign and axis say little.", "The remaining notes are on the crystal's structure and ground state.", "The magnetic order is undecided, since the lowest states are too close to rank with confidence.", "The electrons with a U may settle in several states, and this is the lowest that a search found in this cell.", "The ground state's Fermi level lies about 0.1 eV below a gap of about 2.6 eV, with 1 hole between them for every 36 atoms. A functional without exact exchange, or a high symmetry, can spread out a carrier that the real crystal traps.", "The crystal comes out as a metal with its U, which suits insulators: a U favours moments, and an order of charges or orbitals that would open a gap can be missed."]}, "run_times": {"this_property": ["Our DFT code, r²SCAN+U single point with electric field gradients, 2 runs (36 atoms, spin-polarised): 94 s (5×5×5 k-mesh) and 2.5 min (6×6×6 k-mesh) on 16 vCPUs (AMD EPYC).", "Our DFT code, r²SCAN+U single point (36 atoms, 6×6×6 k-mesh, spin-polarised): 3.1 min on 16 vCPUs (AMD EPYC).", "Together these used 1.9 vCPU-hours."]}}